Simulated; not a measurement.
{"subject": "Diffusion of one Mo adatom on bare C54-TiSi₂(001)", "series": ["Adatoms on bare C54-TiSi₂(001), in which the adatom changes", "Mo adatoms on bare faces of compounds and semiconductors, in which the substrate changes"], "substrate": "The cell has Ti₃₂Si₆₄ and one adatom, in 12.55 × 12.62 Å at 98°, and is 22.0 Å high. The slab was cut from the bulk crystal, with 4 atomic layers. The lowest 2 are held at the bulk's places. Its lattice constants are r²SCAN+rVV10's. This four-layer slab takes a slight (2×1) distortion, which is calculated and not a measured one. This clean face is only metastable. The clean slab was relaxed in each semilocal method, also from one random shake, which found nothing lower by over 0.02 eV.", "method": {"r²SCAN+rVV10": "Plane-wave PAW in the DFT code, with a cutoff of 450 eV (the middle of a smooth one), 3 × 3 k-points centred on Γ, Gaussian smearing of 0.15 eV extrapolated to zero, and a dipole correction. Spin is collinear, with a free moment. Each site and saddle is converged to 0.03 eV/Å on DFT's own forces, and each saddle's DFT curvature along its path is negative or nearly zero, unless a doubt says otherwise. Forces had an SCF tolerance of 1e-6 eV an atom, which is looser than the default. Each energy had the default, and the program's search for lower electronic states.", "rev-vdW-DF2": "Converged in the same way in the same cell, with a cutoff of 420 eV. r²SCAN+rVV10's points didn't give its barriers, so it had a search of its own, from those paths.", "RPBE": "Converged in the same way in the same cell, with a cutoff of 420 eV. Its points began at r²SCAN+rVV10's, and it had no search of its own for other sites or paths.", "search": "The learned potential PET-MAD-S v1.6.0, corrected to this case's 276 r²SCAN+rVV10 points, proposed the structures. From 14 unlike places it found 15 sites and traced 51 paths between sites. Exchange with the surface's atoms isn't covered. Every energy here is DFT's, but which sites a saddle joins, and the stability of each point in other directions, rest on that corrected potential.", "left_out": "The energies have no zero-point or thermal part, and no spin–orbit coupling. The cell is neutral, and the surface has no defects but those named."}, "known_errors": ["Against 87 measured barriers on flat faces, mostly of metals, r²SCAN+rVV10's median error is 26% (0.08 eV), more often too high than too low, which misses our mark of 20%. Between cases that share an adatom or a substrate and differ by over 0.1 eV, it has the right order in 169 of 186 pairs, with a mean error of 47% of the mean difference. The measurements have errors too, and those of different laboratories sometimes differ severalfold. Only 9 of them aren't on metals (Ge(001), Si(001), TiO2(110), graphene), and there the median error is 31% (0.09 eV), or 26% in PBEsol.", "Against 26 measured adsorption energies of metal atoms, nearly all on metals, r²SCAN+rVV10's median error is 26% (0.53 eV; always guessing the measured median gives 15%), and it binds too strongly in 21. That misses our mark of 10%.", "A harder search from other starts, begun on another potential, was made for 19 random cases of this sort (4 slower ones, on the less symmetric faces above all, had not ended, and may do worse). It changed 1 of 18 barriers by over 0.03 eV (+0.12 eV), and 3 more had a value in only one of the searches. Rearranged structures are only met by chance, and it met one over 0.1 eV below the usual search's lowest in 4 of those cases. In one its lowest site was 0.1 eV (3%) lower.", "Thicker or wider slabs of this sort weren't tried with an adatom."], "meanings": "An adsorption energy is from the clean slab and the free atom, and is negative where the atom binds. A barrier for hopping is the highest saddle on the lowest route that was found from the adatom's lowest site to a copy of it, less that site's energy. A structure counts as rearranged, and not as a site, if an atom of the slab has left its place, or if the adatom lies over 2 Å below where it would touch the slab from above (by covalent radii).", "doubts": ["Some of these results are doubtful; see the notes after them."], "energies_eV": {"barrier for hopping, in the easiest direction": {"r²SCAN+rVV10": 0.421, "RPBE": 0.211}, "adsorption energy": {"r²SCAN+rVV10": -4.098, "rev-vdW-DF2": -4.812, "RPBE": -3.805}, "adsorption energy in the rearranged structure": {"r²SCAN+rVV10": -6.964}}, "not_found": ["The barrier for hopping in the easiest direction isn't given in rev-vdW-DF2, as rev-vdW-DF2's lowest route runs below the site from which it starts, by 0.21 eV on the corrected potential, so the atom may be trapped on the way. That route's top lies 0.13 eV above the site."], "agreement_between_methods": ["The barrier for hopping spans 0.210 eV among these 2 methods, or 66% of their mean size.", "The adsorption energy spans 1.007 eV among these 3 methods, or 24% of their mean size.", "They agree on the sign of each energy that more than one of them gives."], "routes_in_r²SCAN+rVV10": {"barrier for hopping, in the easiest direction": "Routes of this height span the whole plane. On the corrected potential one of them has 8 moves, of 0.1, 2.0, 2.1, 0.1, 0.7, 1.6, 1.6 and 0.7 Å, and advances by (-5.4, -6.3) Å. A move of under 0.3 Å is the surface's own rearrangement, such as a dimer's flip."}, "sites_and_saddles_in_r²SCAN+rVV10": {"lowest site": {"nearest_neighbours_A": "1 Si at 2.37, 1 Si at 2.40, 1 Ti at 2.46", "height_over_the_clean_slab's_outermost_atom_A": 1.66, "most_displaced_atom_of_the_slab": "Si, by 1.34 Å, with its neighbours 1 Si at 2.30, 1 Mo at 2.50, 1 Si at 2.57, 1 Si at 2.59, 1 Ti at 2.65, 1 Ti at 2.71, 1 Ti at 3.06 Å", "adatom's_Bader_charge_e": -0.24, "adatom's_Hirshfeld_moment_muB": 0.38, "cell's_moment_muB": 0.57, "change_in_the_work_function_eV": -0.14, "atoms_around_the_adatom_A": "Mo 0.00 0.00 0.00; Si -0.70 -1.58 -1.63; Si 1.60 0.54 -1.71; Ti -1.50 1.08 -1.63; Si 0.62 2.33 -0.66; Ti 2.06 -1.91 -1.70; Si -3.27 -1.07 -1.72; Si -1.00 -0.11 -3.83"}, "saddle of the hop": {"energy_over_the_lowest_site_eV": 0.421, "nearest_neighbours_A": "1 Si at 2.30, 1 Ti at 2.37", "height_over_the_clean_slab's_outermost_atom_A": 1.62, "most_displaced_atom_of_the_slab": "Si, by 0.62 Å", "adatom's_Bader_charge_e": -0.26, "adatom's_Hirshfeld_moment_muB": -0.69, "cell's_moment_muB": 0.29, "change_in_the_work_function_eV": -0.17, "adatom's_rough_share_of_the_motion_along_the_path": 0.61, "atoms_around_the_adatom_A": "Mo 0.00 0.00 0.00; Si 0.94 -1.30 -1.65; Ti -0.09 1.59 -1.76; Si -1.97 -0.30 -1.42; Si 2.47 0.86 -1.52; Ti -1.09 -3.03 -1.68; Si 0.34 0.26 -3.85; Si -2.86 2.16 -1.68"}, "other site 1": {"energy_over_the_lowest_site_eV": 0.042, "nearest_neighbours_A": "1 Si at 2.39, 1 Si at 2.40, 1 Ti at 2.47", "height_over_the_clean_slab's_outermost_atom_A": 1.64, "most_displaced_atom_of_the_slab": "Si, by 1.21 Å, with its neighbours 1 Si at 2.36, 1 Si at 2.37, 1 Si at 2.47, 1 Ti at 2.51, 1 Ti at 2.57, 1 Ti at 2.84 Å", "adatom's_Bader_charge_e": -0.19, "adatom's_Hirshfeld_moment_muB": 0.69, "cell's_moment_muB": 0.69, "change_in_the_work_function_eV": -0.14, "atoms_around_the_adatom_A": "Mo 0.00 0.00 0.00; Si -0.69 -1.65 -1.59; Si 1.65 0.45 -1.69; Ti -1.54 0.99 -1.66; Si 0.52 2.30 -0.90; Ti 2.06 -2.02 -1.67; Si -3.25 -1.18 -1.71; Si -1.00 -0.21 -3.82; Si 1.56 -0.69 -3.83"}, "other site 2": {"energy_over_the_lowest_site_eV": 0.069, "nearest_neighbours_A": "1 Si at 2.38, 1 Si at 2.39, 1 Ti at 2.46", "height_over_the_clean_slab's_outermost_atom_A": 1.64, "most_displaced_atom_of_the_slab": "Si, by 1.33 Å, with its neighbours 1 Si at 2.41, 1 Si at 2.43, 1 Si at 2.45, 1 Ti at 2.51, 1 Ti at 2.61, 1 Ti at 2.88 Å", "adatom's_Bader_charge_e": -0.25, "adatom's_Hirshfeld_moment_muB": 0.42, "cell's_moment_muB": 0.73, "change_in_the_work_function_eV": -0.12, "atoms_around_the_adatom_A": "Mo 0.00 0.00 0.00; Si 1.57 0.47 -1.73; Si -0.75 -1.59 -1.62; Ti -1.57 0.99 -1.61; Si 0.59 2.34 -0.77; Ti 1.98 -1.99 -1.69; Si -3.32 -1.22 -1.73; Si -1.06 -0.22 -3.81; Si 1.51 -0.69 -3.85"}, "other site 3": {"energy_over_the_lowest_site_eV": 0.069, "nearest_neighbours_A": "1 Si at 2.36, 1 Si at 2.40, 1 Ti at 2.43", "height_over_the_clean_slab's_outermost_atom_A": 1.68, "most_displaced_atom_of_the_slab": "Si, by 1.24 Å, with its neighbours 1 Si at 2.32, 1 Si at 2.48, 1 Mo at 2.55, 1 Ti at 2.66, 1 Ti at 2.69, 1 Ti at 3.04 Å", "adatom's_Bader_charge_e": -0.25, "adatom's_Hirshfeld_moment_muB": 0.0, "change_in_the_work_function_eV": -0.08, "atoms_around_the_adatom_A": "Mo 0.00 0.00 0.00; Si -1.46 -0.53 -1.77; Si 1.58 -0.89 -1.58; Ti 0.58 1.67 -1.67; Si -1.91 1.51 -0.75; Ti -0.36 -2.80 -1.75; Si 3.31 1.14 -1.76; Si 1.00 0.49 -3.87"}, "rearranged structure": {"energy_over_the_lowest_site_eV": -2.866, "nearest_neighbours_A": "1 Si at 2.39, 1 Si at 2.44, 1 Si at 2.55, 1 Si at 2.63, 1 Ti at 2.66, 1 Si at 2.69, 1 Si at 2.70, 1 Ti at 3.14", "height_over_the_clean_slab's_outermost_atom_A": -0.24, "most_displaced_atom_of_the_slab": "Ti, by 1.58 Å, with its neighbours 1 Si at 2.45, 1 Si at 2.55, 1 Si at 2.58, 1 Si at 2.65, 1 Si at 2.74, 1 Ti at 2.75, 1 Si at 2.79, 1 Ti at 3.14 Å", "adatom's_Bader_charge_e": 0.07, "adatom's_Hirshfeld_moment_muB": 0.0, "cell's_moment_muB": 0.36, "change_in_the_work_function_eV": 0.41, "atoms_around_the_adatom_A": "Mo 0.00 0.00 0.00; Si -1.24 -0.35 -2.02; Si 2.43 0.11 0.16; Si -0.50 -2.34 0.88; Si 1.50 -0.98 -1.93; Ti 0.77 1.62 -1.97; Si -2.49 -1.00 0.12; Si -0.53 2.65 0.13; Ti 2.05 -2.36 0.25; Ti -2.99 1.69 0.14; Ti -0.21 -3.00 -1.86; Si -1.95 2.17 -2.03; Ti 2.57 2.59 0.08; Si 3.37 1.21 -2.01; Si -0.22 0.62 -4.10"}}, "in_the_other_searches": {"rev-vdW-DF2": {"lowest site": {"nearest_neighbours_A": "2 Si at 2.39, 1 Ti at 2.45", "size_of_the_adatom's_moment_muB": 0.0}, "saddle of the easiest hop": {"nearest_neighbours_A": "1 Ti at 2.34, 1 Si at 2.35", "size_of_the_adatom's_moment_muB": 0.0}}}, "clean_surface": {"work_function_eV": {"r²SCAN+rVV10": 3.84, "rev-vdW-DF2": 4.03, "RPBE": 3.66}, "top_layer's_d_band_centre_from_the_Fermi_level_eV": {"r²SCAN+rVV10": {"Ti": 1.0}}}, "free_atom": {"moment_muB": {"r²SCAN+rVV10": 6.0, "rev-vdW-DF2": 6.0, "RPBE": 6.0}}, "notes_on_the_results": {"doubts": ["The search in r²SCAN+rVV10 ended with a site or path that DFT hadn't converged and that might change a barrier.", "In r²SCAN+rVV10 the routes are those of an earlier round of the search. The last round's corrected potential lost one of them, or put its site or top at a point that DFT hadn't converged, within 0.1 eV.", "r²SCAN+rVV10 converged on a lower saddle than the one given, which the search's last paths don't include, so it may have missed a lower route.", "The search met a structure in which the atom has gone beneath the surface, or displaced or reacted with its atoms, and which is 2.87 eV lower in r²SCAN+rVV10 and 2.95 eV lower in rev-vdW-DF2. So any barriers are those of a metastable adatom, and the barrier to that structure, which wasn't calculated, may be lower.", "In r²SCAN+rVV10 a path between sites that is lower than the hop leads down into a rearranged structure, on the corrected potential. It wasn't counted as a hop, so the atom may well sink or react before it hops, and no rates are given.", "At the saddle of the hop an atom far from the adatom has moved by 0.4 Å, so its energy probably depends on the cell's size.", "For the saddle of the hop, the program warned in r²SCAN+rVV10 of uncompensated moments."]}, "run_times": ["r²SCAN+rVV10 relaxation of a clean slab (96 atoms): 609 s on 16 vCPUs (AMD EPYC).", "search for sites and paths on the learned potential PET-MAD-S v1.6.0 (97 atoms): 4,343 s on 8 vCPUs (AMD EPYC).", "r²SCAN+rVV10 single points that steer the search in the DFT code, 66 runs (97 atoms): 146 to 2,318 s each on 16 vCPUs (AMD EPYC, AMD EPYC 9755, Intel Xeon, Intel Xeon 6975P-C, Intel Xeon Platinum 8488C).", "search for sites and paths on the learned potential PET-MAD-S v1.6.0, corrected to the DFT points so far, 26 runs (97 atoms): 1,034 to 6,232 s each on 16 vCPUs (AMD EPYC, Intel Xeon).", "r²SCAN+rVV10 points that settle a minimum, and its search for lower states, in the DFT code, 12 runs (97 atoms): 965 to 5,996 s each on 16 vCPUs (AMD EPYC, Intel Xeon).", "r²SCAN+rVV10 points that settle a saddle, and its search for lower states, in the DFT code, 22 runs (97 atoms): 773 to 6,720 s each on 16 vCPUs (AMD EPYC, AMD EPYC 9755, Intel Xeon, Intel Xeon 6975P-C).", "r²SCAN+rVV10 single point of a clean slab, with the search for lower states, in the DFT code (96 atoms): 622 s on 16 vCPUs (AMD EPYC).", "r²SCAN+rVV10 states of a free atom in the DFT code (1 atoms): 25 s on 8 vCPUs (AMD EPYC).", "r²SCAN+rVV10 single points for the adatom's vibrations in the DFT code, 3 runs (97 atoms): 1,241 to 1,790 s each on 16 vCPUs (AMD EPYC 9755).", "rev-vdW-DF2 relaxation of a clean slab, 2 runs (96 atoms): 63 to 347 s each on 16 vCPUs (AMD EPYC).", "rev-vdW-DF2 single point of a clean slab, with the search for lower states, in the DFT code (96 atoms): 359 s on 16 vCPUs (AMD EPYC).", "rev-vdW-DF2 states of a free atom in the DFT code (1 atoms): 18 s on 8 vCPUs (AMD EPYC).", "rev-vdW-DF2 points that settle a minimum, and its search for lower states, in the DFT code, 12 runs (97 atoms): 465 to 1,106 s each on 16 vCPUs (AMD EPYC, AMD EPYC 9755, Intel Xeon, Intel Xeon 6975P-C, Intel Xeon Platinum 8259CL, Intel Xeon Platinum 8488C).", "rev-vdW-DF2 points that settle a saddle, and its search for lower states, in the DFT code, 21 runs (97 atoms): 204 to 1,323 s each on 16 vCPUs (AMD EPYC, AMD EPYC 9755, Intel Xeon, Intel Xeon 6975P-C).", "rev-vdW-DF2 single points that steer the search in the DFT code, 21 runs (97 atoms): 66 to 526 s each on 16 vCPUs (AMD EPYC, AMD EPYC 9755, Intel Xeon, Intel Xeon 6975P-C, Intel Xeon Platinum 8488C).", "RPBE relaxation of a clean slab, 2 runs (96 atoms): 68 to 355 s each on 16 vCPUs (AMD EPYC).", "RPBE single point of a clean slab, with the search for lower states, in the DFT code (96 atoms): 402 s on 16 vCPUs (AMD EPYC).", "RPBE states of a free atom in the DFT code (1 atoms): 9 s on 8 vCPUs (AMD EPYC).", "RPBE points that settle a minimum, and its search for lower states, in the DFT code, 3 runs (97 atoms): 478 to 1,054 s each on 16 vCPUs (AMD EPYC, Intel Xeon).", "RPBE points that settle a saddle, and its search for lower states, in the DFT code, 6 runs (97 atoms): 743 to 4,261 s each on 16 vCPUs (AMD EPYC, Intel Xeon)."]}